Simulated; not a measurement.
{"formula": "Ca2PbSe3", "space_group": "Immm", "property": "spin–orbit splittings at the band edges", "method": {"name": "r²SCAN with spin–orbit coupling", "program": "dft", "known_error": "In our tests on 11 semiconductors with no atom heavier than tellurium, r²SCAN's split-off energies were typically 5% under the measured ones (in Carrier and Wei, arXiv:cond-mat/0403409), while its gaps are usually too narrow, and its spin splittings have had only one test against measurement (Sakano et al., arXiv:1205.3005)."}, "notes": ["The bands, and so the gap, were made self-consistent with spin–orbit coupling, with no atom moved.", "The crystal has an inversion, which with time reversal keeps every level twofold, so no band's spins are split.", "Coordinates of k are in the reciprocal axes of the conventional cell.", "The remaining notes are on the crystal's structure and ground state.", "The gap in r²SCAN+rVV10 is typically 20 to 30% too narrow, by our tests.", "With spin–orbit coupling a gap in r²SCAN+rVV10 is usually too narrow, so it needn't be nearer the real one than the gap without."], "values": {"r²SCAN_gap_without_the_coupling_eV": 2.29, "r²SCAN_gap_with_the_coupling_eV": 1.78, "valence_top_at": "zone-boundary point k = (0, 0.5, 0.5)", "conduction_bottom_at": "zone-boundary point k = (0, 0.5, 0.5)", "valence_spin_splitting_meV": 0, "valence_spin_splitting_coefficient_α_eV_Å": 0, "conduction_spin_splitting_meV": 0, "conduction_spin_splitting_coefficient_α_eV_Å": 0}, "structure": {"cell": {"a": 4.227, "b": 6.005, "c": 12.77}, "sites": [["Ca", "4i", 0, 0, 0.3348], ["Pb", "2a", 0, 0, 0], ["Se", "2d", 0.5, 0, 0.5], ["Se", "4j", 0.5, 0, 0.174]], "relaxed_in": "r²SCAN+rVV10", "starting_structure": "a calculated one from the Alexandria database"}, "ground_state": {"method": "r²SCAN+rVV10", "program": "dft", "energy_above_hull_meV_per_atom": 17, "magnetic_order": "none"}, "notes_on_the_results": {"notes": ["Without the coupling, the conduction edge at the zone-boundary point k = (0.5, 0.5, 0) has three levels within 1.41 eV. With it, the second pair of levels there lies 1.25 eV higher than the first, and the third 1.91 eV higher. The closest fit to one threefold level has a split-off energy of 1.17 eV. That doesn't count as a value, since levels so far apart may be unrelated, and fit by chance.", "Without the coupling, the valence edge isn't a threefold level that lies clear of the other bands, so it gets no split-off energy."]}, "run_times": {"this_property": ["r²SCAN single point, 2 runs (6 atoms): 3 s (72 k-points) and 10 s (243 k-points) on 4 vCPUs.", "r²SCAN single point with band energies, 2 runs (6 atoms, 72 k-points): 4 s (bands at 29 k-points) and 14 s (bands at 80 k-points) on 4 vCPUs.", "r²SCAN+SOC single point with band energies (6 atoms, 72 k-points, with a search for the band edges over many further k-points): 5 s on 16 vCPUs (AMD EPYC).", "Together these used 3.4 vCPU-minutes."]}}